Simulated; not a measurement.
{"formula": "Ba4CaNb3O12", "space_group": "Im-3m", "property": "band gap", "method": {"name": "HSE06, without phonons or spin–orbit coupling", "program": "dft", "known_error": "In our tests HSE06 and r²SCAN disagreed on which magnets are half-metals, as on Co₂MnSi and Co₂FeSi, and we have no test of one spin's gap against measurement."}, "notes": ["HSE06 exaggerates a metal's splitting of the spins, and can make a half-metal of one that really has no such gap, or no moments.", "The calculation keeps the crystal's symmetry, so it could miss a gap that needs orbitals or charges to order, or atoms to pair.", "Spin–orbit coupling, which is left out, can open a gap in a partly filled 4d or 5d shell.", "An atomic sphere holds only a third to three quarters of a 4d or 5d ion's spin.", "The remaining notes are on the crystal's structure and ground state.", "Without a U, r²SCAN can turn an insulating oxide or halide with moments into a metal.", "r²SCAN can give a metal moments that are too large, or that the real one lacks, and can choose the wrong order."], "caution": "The crystal's structure or ground state is in some doubt; see the notes after the results.", "structure": {"cell": {"a": 8.328}, "sites": [["Ba", "8c", 0.25, 0.25, 0.25], ["Ca", "2a", 0, 0, 0], ["Nb", "6b", 0, 0.5, 0.5], ["O", "12d", 0.25, 0, 0.5], ["O", "12e", 0.2687, 0, 0]], "relaxed_in": "r²SCAN", "starting_structure": "a calculated one from the Alexandria database"}, "values": {"band_gap_eV": 0.0, "gap_of_one_spin_eV": 4.31}, "ground_state": {"method": "r²SCAN", "program": "dft", "energy_above_hull_meV_per_atom": 35, "band_gap_eV": 0.0, "magnetic_order": "ferromagnetic", "kind_of_order_is_decided_in_this_method": false}, "notes_on_the_results": {"notes": ["It is a half-metal in HSE06: the minority spin has a gap of 4.31 eV, with the Fermi level about 4.2 eV above the gap's lower edge.", "In r²SCAN it isn't a half-metal.", "The remaining notes are on the crystal's structure and ground state.", "The magnetic order is undecided, since the lowest states are too close to rank with confidence.", "The ground state's Fermi level lies about 0.4 eV above a gap of about 3.0 eV, with 1 electron between them for every 20 atoms. A functional without exact exchange, or a high symmetry, can spread out a carrier that the real crystal traps."]}, "run_times": {"this_property": ["HSE06 single point with band energies (20 atoms, 4×4×4 k-mesh, bands at 1 k-point, spin-polarised): 59 s on 16 vCPUs (AMD EPYC).", "HSE06 single point with band energies (20 atoms, 4×4×4 k-mesh, bands at 1 k-point, spin-polarised): 38 s on 32 vCPUs (AMD EPYC).", "PBEsol+U single point, 2 runs (20 atoms, 2×2×2 k-mesh, spin-polarised): 9 s each on 4 vCPUs (AMD EPYC).", "PBEsol+U search for the lowest filling of the orbitals (20 atoms, 2×2×2 k-mesh, spin-polarised, light settings): 2.8 min on 4 vCPUs (AMD EPYC).", "Together these used 48 vCPU-minutes."]}}